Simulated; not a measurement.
{"formula": "CoFe3(PO4)4", "space_group": "Pm", "property": "relaxed structure and formation energy", "method": {"name": "r²SCAN+U (U = 2.3 eV on Co and 2.5 eV on Fe)", "program": "dft", "known_error": "On oxides and halides with a U in our tests, it missed measured formation enthalpies by 0.03 eV per atom and volumes by 1% on average. Its competing phases and elements may have used any of our builds. Put on one zero, their energies agreed within 0.13 meV per atom in nine of ten, but about one magnetic run in fifty ended in another state."}, "notes": ["A learned potential took the relaxation's first steps, and DFT finished it. No distortion of lower symmetry was looked for, except any that an order of spins or orbitals brings, so the crystal may be unstable against one.", "The hull is built from a list of measured and predicted phases of these elements, in the same method. Most of those were relaxed by a learned potential and then loosely by DFT, which in a few left the potential's cell as it was.", "The energies of the metals with a U, and of O₂, F₂ and Cl₂, each have a shift that is fitted to measured formation enthalpies.", "A label such as Fe1 counts that element's sites, in the structure's order.", "The formation energy is relative to Co's fitted energy, Fe's fitted energy, black P (measured enthalpies usually start from red P or else from white P, which lies higher) and O₂'s fitted energy.", "In our tests on oxides, the gap in r²SCAN with a U missed measured ones by 0.5 eV on average, and was about as often too wide as too narrow.", "r²SCAN+U can choose the wrong magnetic order, or give one to a crystal that really has none."], "caution": "Some of these results are doubtful; see the notes after them.", "values": {"formation_energy_eV_per_atom": -2.12, "energy_above_hull_meV_per_atom": 20, "band_gap_eV": 1.49, "gap_is_direct": false, "least_direct_gap_eV": 1.5, "density_g_per_cm3": 3.68, "volume_Å3_per_atom": 11.39, "magnetic_order": "ferrimagnetic", "kind_of_order_is_decided_in_this_method": false, "net_moment_μB_per_formula_unit": 1.0, "dimensions_of_bonding": 3, "is_polar": true, "nearest_neighbours_Å": {"P–O": 1.51, "Co–O": 1.86, "Fe–O": 1.91}, "neighbours": {"Co": "6 O at 1.86 to 2.13 Å [CoO₆ octahedron, uneven bonds, angles 68 to 110°]", "Fe1, Fe2 and Fe3": "6 O at 1.91 to 2.15 Å [FeO₆ octahedron, uneven bonds, angles 67 to 114°]", "P1, P2, P3 and P4": "4 O at 1.51 to 1.57 Å", "O1, O3, O5, O6, O7 and O8": "1 P at 1.51 to 1.52 Å and 1 Fe at 1.91 to 1.96 Å (P–O–Fe 136 to 140°)", "O2 and O4": "1 P at 1.53 Å and 1 Co at 1.86 to 1.87 Å (P–O–Co 138 to 140°)", "O9 and O11": "1 P at 1.56 Å, 1 Co at 2.09 to 2.13 Å and 1 Fe at 2.04 to 2.10 Å", "O10 and O12": "1 P at 1.56 to 1.57 Å and 2 Fe at 2.04 to 2.15 Å"}, "shortest_distances_of_other_pairs_Å": {"Co–Fe": 3.78, "Fe–Fe": 3.79}, "lowest_mixture_of_other_formulas": [{"formula": "Co3Fe4(PO4)6", "space_group": "P-1", "share_of_atoms": 0.514, "formation_energy_eV_per_atom": -2.156, "structure_is_from": "the Materials Project"}, {"formula": "FePO4", "space_group": "P-1", "share_of_atoms": 0.25, "formation_energy_eV_per_atom": -2.197, "structure_is_from": "the Materials Project"}, {"formula": "Fe4(P2O7)3", "space_group": "P2_1/c", "share_of_atoms": 0.215, "formation_energy_eV_per_atom": -2.243, "structure_is_from": "the Materials Project"}, {"formula": "O2", "share_of_atoms": 0.021}], "energy_above_that_mixture_meV_per_atom": 20}, "structure": {"cell": {"a": 4.805, "b": 5.815, "c": 9.789, "beta": 90.51}, "sites": [["Co", "1a", -0.0262, 0, 0.0121], ["Fe", "1a", 0.3828, 0, 0.5113], ["Fe", "1b", 0.4803, 0.5, 0.0563], ["Fe", "1b", 0.8857, 0.5, 0.5593], ["P", "1a", 0.53, 0, 0.1884], ["P", "1a", 0.8349, 0, 0.6925], ["P", "1b", 0.0385, 0.5, 0.8785], ["P", "1b", 0.3293, 0.5, 0.3778], ["O", "1a", 0.1445, 0, 0.6678], ["O", "1a", 0.2159, 0, 0.1616], ["O", "1a", 0.5839, 0, 0.341], ["O", "1a", 0.7779, 0, 0.8458], ["O", "1b", 0.0958, 0.5, 0.7261], ["O", "1b", 0.268, 0.5, 0.2261], ["O", "1b", 0.64, 0.5, 0.4043], ["O", "1b", 0.7282, 0.5, 0.903], ["O", "2c", 0.1888, 0.2945, 0.9508], ["O", "2c", 0.1829, 0.2948, 0.4528], ["O", "2c", 0.6767, 0.2059, 0.1165], ["O", "2c", 0.6849, 0.2047, 0.6188]], "relaxed_in": "r²SCAN+U (U = 2.3 eV on Co and 2.5 eV on Fe)", "before_relaxation": {"source": "a calculated one from the Materials Project", "space_group": "Pm", "cell": {"a": 4.86, "b": 5.891, "c": 9.938, "beta": 90.13}, "sites": [["Co", "1a", 0, 0, 0], ["Fe", "1a", 0.4015, 0, 0.5107], ["Fe", "1b", 0.4704, 0.5, 0.0604], ["Fe", "1b", 0.9008, 0.5, 0.5589], ["P", "1a", 0.5199, 0, 0.1814], ["P", "1a", 0.8518, 0, 0.6918], ["P", "1b", 0.0082, 0.5, 0.8804], ["P", "1b", 0.3489, 0.5, 0.3807], ["O", "1a", 0.1616, 0, 0.6685], ["O", "1a", 0.2035, 0, 0.1629], ["O", "1a", 0.5739, 0, 0.3336], ["O", "1a", 0.7779, 0, 0.8415], ["O", "1b", 0.0876, 0.5, 0.7322], ["O", "1b", 0.2791, 0.5, 0.2317], ["O", "1b", 0.659, 0.5, 0.4043], ["O", "1b", 0.6988, 0.5, 0.8997], ["O", "2c", 0.1569, 0.2979, 0.9575], ["O", "2c", 0.203, 0.2969, 0.4564], ["O", "2c", 0.6628, 0.2054, 0.1103], ["O", "2c", 0.7039, 0.2028, 0.6163]]}}, "notes_on_the_results": {"notes": ["Through its 6 O, Co shares an edge with 1 P, and corners with 4 Fe and 4 P. Through their 6 O, Fe1 and Fe3 each share an edge with 1 P, and corners with 4 Fe (Fe–O–Fe 130°) and 4 P. Through its 6 O, Fe2 shares an edge with 1 P, and corners with 4 Co and 4 P. Through its 4 O, each P shares edges with 0 to 1 Co and 0 to 1 Fe, and corners with 0 to 2 Co and 2 to 4 Fe.", "Without a learned potential's first steps, DFT ends in a similar structure, which isn't clearly lower.", "The FePO₄ in the mixture lies 17 meV per atom below a measured form, which is in space group P3_121 (COD 1518115).", "No other structure of this formula was found to lie lower.", "Occupations of the d shells' natural orbitals, out of 1 for each spin, with U = 2.3 eV on Co and 2.5 eV on Fe: Co, majority 1.00 × 3, 0.99 × 2 and minority 1.00, 0.32, 0.20, 0.17, 0.16; Fe1, majority 1.00 × 2, 0.99 × 3 and minority 0.23, 0.20, 0.10 × 2, 0.09; Fe2, majority 1.00 × 2, 0.99 × 3 and minority 0.23, 0.22, 0.10 × 2, 0.08; Fe3, majority 1.00 × 2, 0.99 × 3 and minority 0.24, 0.20, 0.11, 0.10, 0.08.", "The electrons with a U may settle in several states, and this is the lowest that a search found in this cell.", "The band gap is indirect, from the zone-boundary point k = (0, 0.5, 0) to the zone-boundary point k = (0.5, 0.5, −0.5). Both edges of the gap belong to the majority spin. The least direct gap within one spin lies at the zone-boundary point k = (0.5, 0.5, 0). Here k is in the reciprocal axes of the conventional cell."]}, "run_times": {"relaxation_and_ground_state": ["The learned potential PET-OMat, first guess at the structure, which DFT may not use (24 atoms): 13 s on 4 vCPUs (AMD EPYC).", "r²SCAN+U single point, 92 runs: from 11 s (24 atoms, 24 k-points, light settings) to 3.6 min (48 atoms, 84 k-points, spin-polarised) on 4 vCPUs, summing to 73 min.", "r²SCAN+U single point, 5 runs (48 atoms, 12 k-points, spin-polarised, light settings): 10 to 20 s each on 16 vCPUs, summing to 79 s.", "r²SCAN+U single point, 2 runs (spin-polarised): 5 s (24 atoms, 168 k-points) and 5 s (48 atoms, 84 k-points) on one H100 GPU.", "r²SCAN+U search for the lowest filling of the orbitals, 4 runs (24 atoms, 12 k-points, spin-polarised, light settings): 20 s to 12 min each on 4 vCPUs, summing to 16 min.", "r²SCAN+U relaxation, 2 runs (24 atoms, 36 k-points, spin-polarised): 5 s (3 steps) and 6 s (6 steps) on one H100 GPU.", "r²SCAN+U relaxation, 5 runs (spin-polarised): from 71 s (24 atoms, 36 k-points, 6 steps) to 2.2 min (24 atoms, 24 k-points, 6 steps) on 4 vCPUs, summing to 8.8 min.", "r²SCAN+U single point with band energies (24 atoms, 168 k-points, bands at 95 k-points, spin-polarised): 60 s on 16 vCPUs (AMD EPYC).", "r²SCAN+U single point with band energies, 2 runs (24 atoms, 168 k-points, spin-polarised): 2.1 min (bands at 18 k-points) and 4.1 min (bands at 49 k-points) on 4 vCPUs (Intel Xeon).", "Together these used 7.6 vCPU-hours and 20 s of an H100."]}}